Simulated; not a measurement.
{"material": "amorphous SiO₂/largely crystalline HfO₂ with an oxide layer of 75% Ce and 25% Dy", "family": "dipole layers between amorphous silica and largely crystalline hafnia", "design": {"dopant": "Ce", "codopant": "Dy", "share": 25}, "added_cations_1e14_per_cm2": {"Ce": 5.44, "Dy": 1.81}, "method": "Learned potentials made this structure. NEP89 quenched the two films, and PET-MAD relaxed them, and then, with every mass set to 25 u, melted the middle of the stack at 5000 K, held it at 3200 K for 4.5 ps, cooled it to 1400 K in 9 ps and then to 100 K, and relaxed it. r²SCAN in our DFT code at 500 eV (PAW, Γ point, dipole correction) then relaxed it for up to 12 steps, towards 0.12 eV/Å. Atoms tagged 0 stayed where the potentials put them, and those tagged 2 moved as one body. The undoped stacks' and crystalline oxides' values were calculated beforehand in our DFT code, with the same PAW files. A threshold shift is the vacuum step of a blank, which is the same stack with a layer of HfO₂, less this stack's. The learned potential is poor for open 4f shells, so it melted Y in place of Dy, and only the DFT relaxation tells the two apart. There Dy is trivalent, with its 4f electrons held in the core, so their levels are left out of the gap.", "check_against_measurements": "This method missed its check: for six elements, differences between mean shifts were 0.32 V off, where 0.25 was allowed and predicting no change gives 0.44. That supports a large change's direction, and not its size. The other quantities are unchecked. No measured shift was compared for Ce. Measured with Dy alone, in other stacks: about −0.25 V from a 1 nm cap, of which an unknown share reached the interface (Van Elshocht et al., Journal of Vacuum Science and Technology B 27, 209, 2009).", "limits": "There is no silicon channel, gate metal or fixed charge, and the layer was put at the interface by hand. The potentials have no explicit long-range electrostatics. PET-MAD's energies favour large dipoles more than r²SCAN's do, so it probably exaggerates differences between layers. The slab's free faces can set its gap. The melt's height is fixed by an assumed volume for each oxide, which the added thickness mostly repeats.", "note": "This is one small glass. Its step scatters from glass to glass by 0.6 to 1.2 V, depending on the layer, so only the mean of many is a prediction. A state's shares are as our DFT code divides it among the atoms, and another division would give other shares.", "caution": "Some of these results are doubtful; see the notes after them.", "zero_of_the_shifts": "The blank only adds HfO₂ to HfO₂, which should shift nothing, yet its vacuum step lies 0.26 ± 0.05 V from that of the stack with no layer, for an unknown cause. So the zero of these shifts is unsure by about that much, and those from the blank were mostly more negative than the measured ones.", "threshold_shift_of_all_cells_V": {"mean": -0.391, "standard_error": 0.057, "cells": 126, "mean_from_the_stack_with_no_layer": -0.13}, "r2SCAN": {"vacuum_step_hafnia_less_silica_eV": -1.397, "slab_gap_eV": 1.451, "highest_filled_state_shares": {"O": 0.9, "Si": 0.0, "Hf": 0.02, "Ce": 0.08, "Dy": 0.0}, "lowest_empty_state_shares": {"O": 0.04, "Si": 0.0, "Hf": 0.0, "Ce": 0.96, "Dy": 0.0}, "threshold_shift_V": 0.391, "largest_force_left_eV_per_angstrom": 0.505, "dopants": {"Ce": {"effective_coordination_number": 4.55, "oxygen_bond_angstrom": 2.178, "share_of_its_oxygens_on_Si": 0.3, "share_of_its_oxygens_on_Hf": 0.52}, "Dy": {"effective_coordination_number": 5.98, "oxygen_bond_angstrom": 2.316, "share_of_its_oxygens_on_Si": 0.15, "share_of_its_oxygens_on_Hf": 0.85}}, "Si_O_Si_bridges": 42, "oxygens_on_one_Si": 12, "O_O_bonds": 0}, "structure_from_the_learned_potentials": {"cell_angstrom": [10.5, 10.5, 29.0], "elements": "O Si O Si O O O O O O Si O Si O O O O Si O Si O O O Si O O Si O O O O Si Si Si O O Si O Si O O O O O O O Si Si Si O Si O Si Si O Si O O O O Si O Si Si O O O O O O Si O O Hf O O Hf Hf Hf Hf O Hf O O Hf O Hf Hf Hf Hf O Hf O O O Hf O O Hf Hf O O O O O O O O O O O Hf Hf O O O O O Hf O Hf Hf O Hf Hf O O O Hf O O O O O O O Hf O O O O O O O O O Ce O O Ce O Ce O O Ce O O O O Ce O Ce O Dy O O Dy", "tags": "01110011101001001010010001100110000011100011000111010000011110111111101121121222211212222111122112211222212212121121222121121112222112111112121111111111111111111111111", "positions_angstrom": [[3.092, 1.121, 7.433], [0.705, 9.38, 10.212], [5.326, 5.527, 9.653], [6.423, 9.643, 10.888], [2.183, 6.984, 5.642], [3.866, 6.94, 7.683], [1.756, 2.15, 9.473], [10.093, 8.428, 9.45], [1.605, 8.535, 11.228], [9.058, 6.115, 8.351], [3.229, 5.405, 13.69], [5.565, 9.463, 7.275], [1.804, 0.98, 8.399], [0.304, 6.168, 10.506], [3.583, 2.873, 5.619], [0.832, 9.074, 6.281], [10.065, 3.441, 9.993], [8.568, 6.41, 6.841], [1.775, 10.073, 9.202], [7.041, 9.083, 7.836], [3.903, 4.361, 7.916], [4.77, 6.785, 18.35], [1.005, 6.893, 7.954], [4.42, 4.039, 6.402], [9.868, 6.897, 5.952], [7.829, 9.877, 11.676], [9.158, 0.637, 14.743], [9.535, 0.22, 5.272], [8.294, 2.97, 7.902], [0.942, 2.288, 12.102], [5.491, 8.672, 11.794], [8.001, 0.454, 5.805], [0.483, 0.132, 6.007], [3.167, 1.306, 5.828], [6.786, 10.088, 5.067], [8.024, 4.979, 6.218], [1.861, 5.811, 10.98], [7.778, 3.868, 14.554], [5.296, 1.81, 11.811], [7.524, 7.674, 7.083], [7.779, 2.079, 5.627], [0.487, 0.898, 7.454], [6.855, 9.017, 9.435], [10.363, 1.233, 15.609], [7.997, 10.326, 7.334], [5.934, 3.531, 6.609], [3.774, 6.914, 6.038], [8.559, 2.976, 9.547], [0.996, 2.95, 10.644], [2.474, 6.195, 12.447], [7.532, 3.424, 6.55], [1.216, 7.977, 14.065], [3.947, 5.738, 8.789], [5.308, 9.598, 5.678], [4.627, 8.132, 5.327], [0.841, 7.464, 6.43], [4.285, 0.281, 5.26], [5.197, 3.196, 10.956], [5.718, 0.612, 10.783], [10.334, 0.021, 10.95], [8.946, 0.541, 11.585], [4.343, 5.45, 5.574], [10.335, 6.867, 9.087], [6.069, 4.557, 10.729], [7.571, 4.112, 10.174], [4.299, 8.819, 14.479], [1.928, 4.222, 10.899], [2.87, 6.28, 9.839], [8.375, 1.627, 10.461], [1.712, 0.873, 5.196], [6.869, 2.483, 14.481], [6.48, 5.335, 12.075], [3.622, 3.154, 21.926], [8.19, 4.914, 16.327], [5.112, 3.288, 18.14], [8.823, 8.4, 23.88], [1.206, 8.638, 18.361], [10.12, 3.149, 23.509], [2.208, 8.402, 22.408], [4.872, 3.15, 23.51], [6.343, 10.15, 22.118], [8.279, 8.443, 16.519], [6.376, 8.179, 15.89], [8.872, 6.649, 21.923], [8.97, 9.948, 19.704], [8.822, 1.402, 23.88], [10.119, 6.649, 23.508], [10.121, 10.148, 23.509], [7.456, 1.4, 22.405], [2.338, 2.009, 13.524], [2.73, 8.477, 20.117], [3.771, 3.128, 19.771], [10.48, 2.778, 18.739], [8.872, 10.148, 21.923], [3.574, 8.402, 23.884], [6.149, 5.148, 18.56], [2.547, 10.266, 18.058], [3.573, 4.906, 23.885], [2.207, 4.903, 22.409], [3.406, 6.48, 19.793], [5.536, 2.495, 15.4], [0.764, 4.9, 23.931], [3.573, 1.403, 23.883], [8.823, 4.901, 23.881], [1.094, 6.652, 22.12], [10.034, 5.057, 19.874], [8.873, 3.15, 21.922], [6.016, 8.399, 23.929], [7.688, 8.377, 20.32], [6.345, 3.149, 22.12], [10.211, 8.051, 17.107], [4.871, 10.149, 23.51], [0.951, 4.638, 18.52], [7.861, 6.424, 18.057], [6.015, 1.399, 23.931], [8.597, 6.621, 15.432], [1.094, 3.15, 22.121], [1.094, 10.152, 22.12], [7.458, 4.9, 22.405], [7.996, 1.378, 20.037], [2.206, 1.401, 22.409], [8.83, 6.73, 19.829], [4.656, 6.117, 13.922], [7.456, 8.4, 22.406], [3.706, 10.415, 19.733], [2.307, 4.739, 20.292], [2.491, 1.468, 20.26], [3.622, 10.151, 21.925], [4.87, 6.649, 23.509], [6.343, 6.649, 22.118], [3.623, 6.652, 21.925], [7.524, 4.952, 20.268], [6.142, 5.071, 16.524], [0.765, 8.4, 23.933], [1.922, 0.114, 13.843], [10.371, 5.286, 13.615], [8.866, 3.301, 19.741], [4.784, 4.918, 20.07], [0.095, 10.404, 18.664], [0.765, 1.399, 23.933], [2.574, 2.274, 15.579], [6.015, 4.898, 23.931], [5.116, 10.036, 18.248], [2.361, 8.077, 16.684], [7.746, 1.351, 15.245], [8.126, 7.203, 12.805], [4.368, 8.578, 16.705], [3.417, 3.815, 13.523], [5.034, 1.477, 19.933], [4.024, 3.764, 16.113], [8.876, 9.562, 15.027], [0.614, 6.724, 15.423], [3.911, 1.311, 12.488], [10.22, 8.181, 19.814], [8.742, 5.267, 12.589], [6.452, 2.09, 12.954], [7.934, 9.91, 17.976], [7.771, 3.552, 18.058], [2.53, 5.485, 15.179], [2.808, 9.039, 12.971], [1.756, 6.516, 18.584], [6.201, 7.524, 13.591], [10.266, 4.928, 16.881], [6.457, 1.303, 18.246], [2.526, 3.384, 18.039], [9.206, 1.0, 13.124], [1.15, 1.442, 17.326]]}, "structure_after_r2SCAN": {"cell_angstrom": [10.5, 10.5, 29.0], "elements": "O Si O Si O O O O O O Si O Si O O O O Si O Si O O O Si O O Si O O O O Si Si Si O O Si O Si O O O O O O O Si Si Si O Si O Si Si O Si O O O O Si O Si Si O O O O O O Si O O Hf O O Hf Hf Hf Hf O Hf O O Hf O Hf Hf Hf Hf O Hf O O O Hf O O Hf Hf O O O O O O O O O O O Hf Hf O O O O O Hf O Hf Hf O Hf Hf O O O Hf O O O O O O O Hf O O O O O O O O O Ce O O Ce O Ce O O Ce O O O O Ce O Ce O Dy O O Dy", "tags": "01110011101001001010010001100110000011100011000111010000011110111111101121121222211212222111122112211222212212121121222121121112222112111112121111111111111111111111111", "positions_angstrom": [[3.092, 1.121, 7.433], [0.662, 9.384, 10.104], [5.35, 5.564, 9.622], [6.404, 9.654, 10.813], [2.183, 6.984, 5.642], [3.866, 6.94, 7.683], [1.7, 2.085, 9.511], [10.028, 8.475, 9.322], [1.495, 8.445, 11.088], [9.058, 6.115, 8.351], [3.147, 5.584, 13.565], [5.565, 9.463, 7.275], [1.804, 0.98, 8.399], [0.251, 6.165, 10.424], [3.583, 2.873, 5.619], [0.832, 9.074, 6.281], [10.027, 3.547, 9.874], [8.568, 6.41, 6.841], [1.8, 10.049, 9.156], [7.041, 9.083, 7.836], [3.903, 4.361, 7.916], [4.402, 6.879, 17.941], [1.005, 6.893, 7.954], [4.42, 4.039, 6.402], [9.868, 6.897, 5.952], [7.82, 9.898, 11.564], [9.059, 0.506, 14.514], [9.535, 0.22, 5.272], [8.294, 2.97, 7.902], [0.78, 2.692, 12.046], [5.493, 8.718, 11.762], [8.001, 0.454, 5.805], [0.483, 0.132, 6.007], [3.167, 1.306, 5.828], [6.786, 10.088, 5.067], [8.024, 4.979, 6.218], [1.818, 5.852, 10.831], [7.616, 3.729, 14.367], [5.234, 1.805, 11.634], [7.524, 7.674, 7.083], [7.779, 2.079, 5.627], [0.487, 0.898, 7.454], [6.845, 8.954, 9.416], [10.28, 1.028, 15.384], [7.997, 10.326, 7.334], [5.934, 3.531, 6.609], [3.774, 6.914, 6.038], [8.535, 3.024, 9.503], [0.962, 3.085, 10.505], [2.111, 6.041, 12.39], [7.532, 3.424, 6.55], [1.115, 8.053, 13.806], [3.947, 5.738, 8.789], [5.308, 9.598, 5.678], [4.627, 8.132, 5.327], [0.841, 7.464, 6.43], [4.285, 0.281, 5.26], [5.22, 3.185, 10.776], [5.682, 0.599, 10.632], [10.316, 0.076, 10.79], [8.933, 0.558, 11.455], [4.343, 5.45, 5.574], [10.3, 6.907, 9.043], [6.045, 4.569, 10.688], [7.559, 4.172, 10.135], [3.868, 9.577, 14.479], [2.004, 4.298, 10.47], [2.973, 6.431, 9.885], [8.344, 1.695, 10.412], [1.712, 0.873, 5.196], [6.74, 2.327, 14.387], [6.388, 5.241, 12.109], [3.19, 3.235, 21.472], [7.903, 4.95, 15.971], [4.819, 3.423, 17.814], [8.391, 8.481, 23.426], [0.845, 8.722, 17.996], [9.688, 3.23, 23.054], [1.776, 8.483, 21.953], [4.44, 3.231, 23.056], [5.911, 10.231, 21.664], [7.921, 8.444, 16.188], [6.097, 8.281, 15.385], [8.44, 6.73, 21.468], [8.582, 10.037, 19.277], [8.39, 1.483, 23.426], [9.688, 6.73, 23.054], [9.689, 10.23, 23.055], [7.025, 1.48, 21.95], [2.201, 1.974, 13.273], [2.343, 8.547, 19.684], [3.427, 3.213, 19.369], [10.138, 2.847, 18.372], [8.44, 10.229, 21.469], [3.142, 8.483, 23.43], [5.777, 5.282, 18.163], [2.253, 10.305, 17.668], [3.141, 4.987, 23.43], [1.775, 4.984, 21.954], [3.017, 6.559, 19.355], [5.499, 2.319, 15.438], [0.332, 4.981, 23.476], [3.141, 1.484, 23.429], [8.391, 4.982, 23.427], [0.663, 6.732, 21.665], [9.651, 5.138, 19.448], [8.441, 3.231, 21.468], [5.584, 8.48, 23.474], [7.288, 8.444, 19.86], [5.913, 3.23, 21.665], [9.82, 7.993, 16.815], [4.439, 10.23, 23.055], [0.601, 4.692, 18.133], [7.5, 6.553, 17.602], [5.584, 1.48, 23.477], [8.151, 6.623, 14.933], [0.662, 3.231, 21.667], [0.662, 10.233, 21.666], [7.026, 4.98, 21.951], [7.614, 1.459, 19.557], [1.775, 1.482, 21.955], [8.493, 6.828, 19.395], [4.254, 6.773, 13.514], [7.025, 8.481, 21.951], [3.387, 10.494, 19.323], [1.922, 4.813, 19.862], [2.115, 1.545, 19.78], [3.19, 10.232, 21.471], [4.439, 6.73, 23.054], [5.911, 6.73, 21.664], [3.191, 6.734, 21.47], [7.138, 5.056, 19.814], [5.775, 5.141, 16.095], [0.333, 8.481, 23.478], [1.649, 0.167, 13.146], [10.251, 5.155, 13.618], [8.494, 3.376, 19.307], [4.407, 5.033, 19.679], [-0.252, 10.475, 18.297], [0.333, 1.48, 23.478], [2.397, 2.231, 15.265], [5.584, 4.98, 23.476], [4.81, 10.093, 17.868], [1.962, 8.177, 16.337], [7.665, 1.196, 15.071], [8.248, 7.039, 12.283], [4.039, 8.698, 16.306], [3.585, 4.016, 13.475], [4.676, 1.565, 19.474], [3.824, 3.762, 15.803], [8.726, 9.425, 14.653], [0.426, 6.824, 15.145], [3.778, 1.45, 12.2], [9.853, 8.286, 19.474], [8.823, 5.103, 12.36], [6.306, 1.977, 12.858], [7.59, 9.946, 17.537], [7.446, 3.653, 17.624], [2.487, 5.608, 15.068], [2.788, 8.988, 12.766], [1.373, 6.577, 18.157], [6.399, 7.394, 13.304], [9.922, 5.022, 16.511], [6.102, 1.392, 17.704], [2.217, 3.474, 17.635], [9.172, 1.053, 12.968], [0.929, 1.499, 17.09]]}, "notes_on_the_results": {"known_limit": "Where our DFT code holds a lanthanide's 4f shell in the core, it uses pslibrary's PAW files with an added f projector. That projector was set by agreement with VASP, so a repeat in VASP isn't wholly independent. "}, "run_times": ["melt and quench of 2 cells with the learned potential PET-MAD, 64 runs (167 atoms): 2,269 to 6,037 s each on 4 vCPUs (AMD EPYC, Intel Xeon).", "r²SCAN relaxation in our DFT code, 127 runs (167 atoms): 453 to 4,989 s each on 16 vCPUs (AMD EPYC, Intel Xeon).", "HSE06 single point in our DFT code, 4 runs (167 atoms): 740 to 1,771 s each on 16 vCPUs (Intel Xeon).", "r²SCAN relaxation in our DFT code, with no result as it passed its time limit: 21,604 s on 16 vCPUs (Intel Xeon)."]}